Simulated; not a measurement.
{"formula": "Y5Ru4Cu", "space_group": "P4/mmm", "property": "relaxed structure and formation energy", "method": {"name": "r²SCAN", "program": "dft", "known_error": "On alloys and other crystals with few anions or none in our tests, it missed measured formation enthalpies by 0.05 eV per atom and volumes by 1.5% on average. Its competing phases and elements may have used any of our builds. Put on one zero, their energies agreed within 0.13 meV per atom in nine of ten, but about one magnetic run in fifty ended in another state."}, "notes": ["A learned potential took the relaxation's first steps, and DFT finished it. No distortion of lower symmetry was looked for, except any that an order of spins or orbitals brings, so the crystal may be unstable against one.", "The hull is built from a list of measured and predicted phases of these elements, in the same method. Most of those were relaxed by a learned potential and then loosely by DFT, which in a few left the potential's cell as it was.", "In our tests the cohesive energies of 22 transition metals missed by 0.4 eV per atom on average, and a compound carries its elements' errors in proportion.", "The states at the Fermi level are averaged over about 0.1 eV.", "A label such as Y1 counts that element's sites, in the structure's order.", "The formation energy is relative to hcp Y (ferromagnetic in r²SCAN, unlike the real metal; the moments lower that metal by about 40 meV per Y atom), hcp Ru and fcc Cu.", "Our list of phases has no other structure of this formula, so none was compared."], "structure": {"cell": {"a": 3.408, "c": 17.064}, "sites": [["Y", "1a", 0, 0, 0], ["Y", "2g", 0, 0, 0.1972], ["Y", "2g", 0, 0, 0.3935], ["Ru", "2h", 0.5, 0.5, 0.0993], ["Ru", "2h", 0.5, 0.5, 0.3008], ["Cu", "1d", 0.5, 0.5, 0.5]], "relaxed_in": "r²SCAN", "before_relaxation": {"source": "a calculated one from the Alexandria database", "space_group": "P4/mmm", "cell": {"a": 3.429, "c": 17.21}, "sites": [["Y", "1a", 0, 0, 0], ["Y", "2g", 0, 0, 0.1962], ["Y", "2g", 0, 0, 0.3928], ["Ru", "2h", 0.5, 0.5, 0.0992], ["Ru", "2h", 0.5, 0.5, 0.3009], ["Cu", "1d", 0.5, 0.5, 0.5]]}}, "values": {"formation_energy_eV_per_atom": -0.308, "energy_above_hull_meV_per_atom": 20, "cohesive_energy_eV_per_atom": 5.28, "band_gap_eV": 0.0, "states_at_fermi_level_per_eV_per_atom": 0.51, "unenhanced_sommerfeld_coefficient_mJ_per_K2_per_mol_of_atoms": 1.21, "density_g_per_cm3": 7.64, "volume_Å3_per_atom": 19.82, "magnetic_order": "none", "dimensions_of_bonding": 3, "is_polar": false, "nearest_neighbours_Å": {"Y–Ru": 2.88, "Y–Cu": 3.02}, "neighbours": {"Y1": "8 Ru at 2.95 Å and 6 Y (2 at 3.37 and 4 at 3.41 Å)", "Y2": "8 Ru (4 at 2.93 and 4 at 2.99 Å) and 6 Y (1 at 3.35, 1 at 3.37 and 4 at 3.41 Å)", "Y3": "4 Ru at 2.88 Å, 4 Cu at 3.02 Å and 6 Y (1 at 3.35, 4 at 3.41 and 1 at 3.64 Å)", "Ru1": "8 Y (4 at 2.93 and 4 at 2.95 Å) and 6 Ru (1 at 3.39, 4 at 3.41 and 1 at 3.44 Å)", "Ru2": "8 Y (4 at 2.88 and 4 at 2.99 Å), 1 Cu at 3.40 Å and 5 Ru (4 at 3.41 and 1 at 3.44 Å)", "Cu": "8 Y at 3.02 Å, 2 Ru at 3.40 Å and 4 Cu at 3.41 Å"}, "lowest_mixture_of_other_formulas": [{"formula": "Y4Ru3Cu", "space_group": "P4/mmm", "share_of_atoms": 0.8, "formation_energy_eV_per_atom": -0.329, "structure_is_from": "Alexandria"}, {"formula": "Y3Ru2", "space_group": "I4/mmm", "share_of_atoms": 0.125, "formation_energy_eV_per_atom": -0.331, "structure_is_by_analogy": true}, {"formula": "YRu2", "space_group": "P6_3/mmc", "share_of_atoms": 0.075, "formation_energy_eV_per_atom": -0.314, "structure_is_from": "the Materials Project"}], "energy_above_that_mixture_meV_per_atom": 20}, "notes_on_the_results": {"notes": ["No lower state came from starting with parallel or opposed spins."]}, "run_times": {"relaxation_and_ground_state": ["The learned potential PET-MAD, first guess at the structure, which DFT may not use (10 atoms): 13 s on 4 vCPUs (AMD EPYC).", "r²SCAN single point, 10 runs: from 11 s (10 atoms, 162 k-points, light settings) to 33 s (20 atoms, 81 k-points, spin-polarised, light settings) on 4 vCPUs (AMD EPYC), summing to 3.2 min.", "r²SCAN single point, 3 runs (20 atoms, spin-polarised, light settings): from 11 s (100 k-points) to 19 s (98 k-points) on 16 vCPUs (AMD EPYC), summing to 45 s.", "r²SCAN relaxation (10 atoms, 256 k-points, 5 steps): 10 s on 16 vCPUs (AMD EPYC).", "r²SCAN single point with band energies (10 atoms, 256 k-points, bands at 126 k-points): 9 s on 16 vCPUs (AMD EPYC).", "Together these used 31 vCPU-minutes."]}}